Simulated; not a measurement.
{"formula": "BaZnSi", "space_group": "P6_3/mmc", "property": "orbital make-up of the electronic states", "method": {"name": "r²SCAN, with Löwdin's projections of the states", "program": "our DFT code", "known_error": "In our tests on 61 crystals, our DFT code and VASP agreed within 0.05 eV on a centre and 1 point on a share nine times in ten, but another choice of orbitals often changes a share by 10 to 60% of itself, and typically moves a centre by 0.1 eV, or by 0.3 for an early metal's d and 0.7 for a metal's p."}, "notes": ["Our DFT code projects the states on free atoms' orbitals, made orthogonal by Löwdin's method, and our own script averages over energy, so counts and shares are approximate.", "A shell's centre is the mean energy of the middle 80% of its filled states, over all its element's atoms, and its marks are the means around their 10% and 90% points. Its count includes its share of the bonds, so a formally empty shell has one too.", "In our tests against measurement (in arXiv:1505.05245 and arXiv:2007.11150), r²SCAN put the d states of Zn and Cd 1.6 to 3.2 eV too high.", "Energies are from the Fermi level, and states are counted down to −17 eV. A shell may have gaps between its marks, so its centre is a mean and needn't be a level. Weight in a distant band can pull a mark far out, and the centre too.", "Densities of states are of both spins, and are converged to about 5%, except beside narrow peaks and in dips. Those at the Fermi level are averaged over about 0.1 eV, so beside a steep edge they take in its tail.", "The rest of the states lies in shells that aren't named, such as most elements' outer s, or in no orbital, as between the atoms. Most metals' empty p shells aren't projected on, so their neighbours' counts and shares take in part of that weight.", "The empty d shell of Ba is projected on for the shares, and not for the counts.", "The d shell of Ba is wide enough to take in part of the neighbours' states, so its weight at the Fermi level can be too high.", "These states are calculated without spin–orbit coupling, which would split Ba 5p."], "values": {"filled_shells": {"Ba 5p": {"electrons_per_atom": 6.0, "centre_eV": -13.66, "lower_mark_eV": -13.9, "upper_mark_eV": -13.3}, "Zn 3d": {"electrons_per_atom": 10.0, "centre_eV": -7.31, "lower_mark_eV": -7.6, "upper_mark_eV": -7.0}, "Si 3p": {"electrons_per_atom": 4.2, "centre_eV": -1.73, "lower_mark_eV": -4.9, "upper_mark_eV": -0.6}}, "states_at_the_fermi_level_per_eV_per_atom": 0.22, "mean_states_per_eV_per_atom_in_ranges_from_the_fermi_level": {"−1.5 to 0 eV": 0.64, "−0.3 to 0 eV": 0.22, "0 to 0.3 eV": 0.27, "0 to 1.5 eV": 0.41}, "shares_at_the_fermi_level_percent": {"Ba 5d": 46, "Si 3p": 38, "Zn 3d": 1, "the rest": 15}, "states_at_the_fermi_level_per_eV_per_atom_of_its_element": {"Ba 5d": 0.3, "Zn 3d": 0.008, "Si 3p": 0.24}}, "structure": {"cell": {"a": 4.349, "c": 9.848}, "sites": [["Ba", "2a", 0, 0, 0], ["Zn", "2c", "1/3", "2/3", 0.25], ["Si", "2d", "1/3", "2/3", 0.75]], "relaxed_in": "r²SCAN", "starting_structure": "a measured one from the Crystallography Open Database"}, "ground_state": {"method": "r²SCAN", "program": "our DFT code", "energy_above_hull_meV_per_atom": 0, "magnetic_order": "none"}, "notes_on_the_results": {"notes": ["Within 1.5 eV of the Fermi level the density of states, per eV and atom and averaged over about 0.1 eV, is highest (1.19) at −0.90 eV. It stays above half of that from −1.88 to −0.58 eV. Within 1.5 eV of the Fermi level it is lowest (0.16) at the upper end of that range."]}, "run_times": {"this_property": ["Our DFT code, r²SCAN single point with density of states, 2 runs (6 atoms, 400 k-points, 2,023-point k-mesh for the density of states): 27 to 29 s each on 4 vCPUs (Intel Xeon).", "Of these, the runs added for the analysis of the shells used 1.8 vCPU-minutes.", "Of these, the runs added for the analysis of the Fermi level used 1.9 vCPU-minutes."]}}